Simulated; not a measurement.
{"formula": "SnO2", "space_group": "Pa-3", "property": "self-trapping of a carrier as a small polaron", "of": {"carrier": "electron"}, "method": {"name": "r²SCAN supercell at one k-point, searched from several distortions in PBEsol, with the carrier's self-interaction avoided by taking its energy from an orbital of the distorted, neutral cell and its forces from a run with a twentieth of it", "program": "VASP 6.6.1, with our DFT code for the permittivities", "known_error": "In 34 cases in oxides and halides, of which only three were free holes, it agreed with measurement on whether a carrier traps itself."}, "notes": ["A starting distortion around a single atom was calculated for Sn, and for no other element.", "The values leave out spin–orbit coupling.", "The remaining notes are on the crystal's structure and ground state.", "The gap of an oxide of Zn, Cd, In or tetravalent Sn in r²SCAN is often half the real one."], "values": {"trapping_energy_eV": 0.0}, "structure": {"cell": {"a": 5.101}, "sites": [["Sn", "4a", 0, 0, 0], ["O", "8c", 0.3397, 0.3397, 0.3397]], "relaxed_in": "r²SCAN", "starting_structure": "a calculated one from the Materials Project"}, "ground_state": {"method": "r²SCAN", "program": "our DFT code", "energy_above_hull_meV_per_atom": 99, "magnetic_order": "none"}, "notes_on_the_results": {"notes": ["The supercell has 96 atoms, and its images lie 10.2 Å apart. In that cell, at one mean-value k-point, away from Γ, VASP relaxed two starting distortions with PBEsol, in which none bound the electron, and then the likeliest of them with r²SCAN. In r²SCAN, at that k-point, the undistorted cell's lowest empty orbital is 55% on Sn and 45% on O, counting only what lies within spheres about the atoms, which would miss much of it if it is s-like.", "No self-trapped electron was found. From the likeliest starting structure it spread too far to count as localised in both functionals, even when the forces that it exerts on the atoms were artificially increased. So the trapping energy is given as 0. A large polaron, wider than the cell, isn't ruled out.", "The remaining notes are on the crystal's structure and ground state.", "The crystal lies 99 meV per atom above another structure of this formula, one from the Materials Project in space group P4_2/mnm."]}, "run_times": {"this_property": ["Our DFT code, r²SCAN single point (12 atoms, 5×5×5 k-mesh): 7 s on 4 vCPUs (Intel Xeon).", "Our DFT code, r²SCAN DFPT Γ-point phonons, permittivity and Born charges with their ground state (12 atoms, 108 k-points, further k-points of its own for the field's response): 27 s on 16 vCPUs (AMD EPYC).", "pydefect, finite-size charge corrections: 4 s on 4 vCPUs (AMD EPYC)."]}}